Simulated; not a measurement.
{"formula": "Ca6Ag5Au", "space_group": "Cmmm", "property": "Bader charges", "method": {"name": "r²SCAN, with Bader's analysis of the density", "program": "our DFT code", "known_error": "In our tests on over 100 crystals, our DFT code's and VASP's mean charges of an element differed by 0.01 e in the median, and by about 0.3 e at most, in perchlorates, where our DFT code's match a calculation with all the electrons."}, "notes": ["A Bader charge is not an oxidation state: in a salt it's usually smaller, and in an alloy it also counts how the atoms share the space.", "Our own script averages the atoms' charges, and gives any maximum of the density on a bond between two like atoms of a non-metal or metalloid to those atoms.", "Electrons between the atoms, as in an electride, count as an atom's unless the density has a maximum there.", "The values leave out spin–orbit coupling."], "values": {"mean_charges_e": {"Ca": 1.34, "Ag": -1.28, "Au": -1.68}, "mean_basin_volumes_Å3": {"Ca": 14.9, "Ag": 34.1, "Au": 37.0}}, "structure": {"cell": {"a": 5.199, "b": 15.61, "c": 7.307}, "sites": [["Ca", "4k", 0, 0, 0.2558], ["Ca", "8n", 0, 0.3362, 0.2522], ["Ag", "2b", 0.5, 0, 0], ["Ag", "4i", 0, 0.1672, 0], ["Ag", "4j", 0, 0.1718, 0.5], ["Au", "2c", 0.5, 0, 0.5]], "relaxed_in": "r²SCAN", "starting_structure": "a calculated one from the Alexandria database"}, "ground_state": {"method": "r²SCAN", "program": "our DFT code", "energy_above_hull_meV_per_atom": 28, "magnetic_order": "none"}, "run_times": {"this_property": ["Our DFT code, r²SCAN single point with Bader charges (12 atoms, 320 k-points): 19 s on 16 vCPUs (AMD EPYC)."]}}